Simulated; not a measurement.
{"formula": "CaIr5Zn7", "space_group": "Imm2", "property": "Mössbauer parameters", "of": {"nucleus": "193Ir"}, "method": {"name": "r²SCAN", "program": "dft", "known_error": "These runs use's own PAW data, which differ from the ground state's."}, "notes": ["Spin–orbit coupling is left out, which can move the gradients at and beside Ir. In our tests it moved some heavy elements' by next to nothing, and Bi's in Bi₂Se₃ by over half.", "The line was fitted to shifts from −2.26 to +0.26 mm/s, so one outside that range may be further off."], "structure": {"cell": {"a": 5.485, "b": 8.759, "c": 8.481}, "sites": [["Ca", "2a", 0, 0, 0], ["Ir", "2b", 0, 0.5, 0.2624], ["Ir", "8e", 0.2442, 0.254, 0.7542], ["Zn", "2a", 0, 0, 0.3327], ["Zn", "2a", 0, 0, 0.6679], ["Zn", "2b", 0, 0.5, 0.7344], ["Zn", "4d", 0, 0.2872, 0.5004], ["Zn", "4d", 0, 0.336, 0.0071]], "relaxed_in": "r²SCAN", "starting_structure": "a calculated one from the Alexandria database"}, "values": {"sites": {"Ir1": {"isomer_shift_mm_per_s": 0.28, "quadrupole_splitting_mm_per_s": -2.85, "Vzz_1e21_V_per_m2": -18.4, "asymmetry": 0.09, "Vzz_axis": "along b"}, "Ir2": {"isomer_shift_mm_per_s": -0.02, "quadrupole_splitting_mm_per_s": -4.57, "Vzz_1e21_V_per_m2": -29.4, "asymmetry": 0.24, "Vzz_axis": "at 46° to its shortest bond (to Zn)"}}, "mean_isomer_shift_mm_per_s": 0.04}, "ground_state": {"method": "r²SCAN", "program": "dft", "energy_above_hull_meV_per_atom": 60, "magnetic_order": "none"}, "notes_on_the_results": {"notes": ["The parameters are for atoms at rest. Velocities are for the γ ray of 73 keV. The splitting has the sign of eQVzz, for the ground level's tabulated quadrupole moment Q of +751 mb (Stone, IAEA, INDC(NDS)-0833, 2021). A site's number counts its element's sites in the structure's order.", "By Löwdin's projections in the DFT code, Ir1's d orbitals hold 8.23 electrons, and dxy + dx²−y² − (dxz + dyz)/2 − dz² is +0.41, with z along the axis of Vzz; Ir2's d orbitals hold 8.41 electrons, and dxy + dx²−y² − (dxz + dyz)/2 − dz² is +0.21, with z along the axis of Vzz. These counts move charge from anions to cations, so they compare only between sites with like neighbours, and to about 0.03 electron. A positive imbalance makes Vzz more positive, but uneven p orbitals, which aren't counted, often outweigh it.", "The isomer shift is against Ir metal, from the density at the nucleus by a straight line that is fitted to the measured shifts of 7 sites. So few sites make the known error itself unsure, and five of them are complex ions, which we calculated in salts of our own choice."]}, "run_times": {"this_property": ["r²SCAN single point with electric field gradients (13 atoms, 1,008 k-points): 88 s on 4 vCPUs (Intel Xeon).", "r²SCAN single point with electric field gradients on a coarser k-mesh as a check (13 atoms, 500 k-points): 58 s on 4 vCPUs (Intel Xeon).", "r²SCAN single point (13 atoms, 500 k-points): 30 s on 16 vCPUs (AMD EPYC).", "Together these used 18 vCPU-minutes."]}}